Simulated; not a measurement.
{"formula": "Cr2WO6", "space_group": "P4_2/mnm", "property": "altermagnetism and spin splitting", "method": {"name": "r²SCAN+U (U = 1 eV on Cr and 3 eV on W)", "program": "dft", "known_error": "Its classing of a given order agreed with a second analysis for all 137 antiferromagnets in our tests, so it is as sure as the calculated order and structure."}, "notes": ["In the calculated order, spins are opposed in all of the Cr–Cr pairs at 2.93 Å and in none at 3.58 Å. The real crystal's pattern can be another.", "The values leave out spin–orbit coupling.", "The remaining notes are on the crystal's structure and ground state.", "In our tests on oxides, the gap in r²SCAN with a U missed measured ones by 0.5 eV on average, and was about as often too wide as too narrow.", "r²SCAN+U can choose the wrong magnetic order, or give one to a crystal that really has none."], "values": {"is_altermagnet": false, "largest_spin_moment_within_a_sphere_μB": 2.4, "best_other_order_less_best_altermagnet_meV_per_magnetic_atom": -15}, "measured": ["Measured: ordered moment 2.1 μB (tetragonal, for Cr, neutron diffraction)."], "structure": {"cell": {"a": 4.587, "c": 8.892}, "sites": [["Cr", "4e", 0, 0, 0.3351], ["W", "2a", 0, 0, 0], ["O", "4f", 0.2989, 0.2989, 0], ["O", "8j", 0.3048, 0.3048, 0.3396]], "relaxed_in": "r²SCAN+U (U = 1 eV on Cr and 3 eV on W)", "starting_structure": "a measured one from the Crystallography Open Database"}, "ground_state": {"method": "r²SCAN+U", "program": "dft", "energy_above_hull_meV_per_atom": 0, "magnetic_order": "antiferromagnetic"}, "notes_on_the_results": {"notes": ["It isn't an altermagnet, since an inversion takes one spin's atoms to the other's, which makes the two spins' bands the same at every k-point. Of the orders that were searched, the best altermagnet lies 15 meV per Cr higher. That compares the best order of each sort on the structure and k-points of the search's rougher runs, and so leaves out what each gains by relaxing."]}}